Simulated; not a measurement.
{"formula": "Ba3Pd4P4", "space_group": "C2/m", "property": "optical response and colour of a metal", "method": {"name": "r²SCAN", "program": "dft", "known_error": "In our tests on 21 metals, its reflectance near 633 nm missed the measured one by 4 percentage points in the median, but by 19 to 28 in copper, TiN and AuAl₂, and in an earlier test by 38 in VN."}, "notes": ["The spectrum is that of independent particles, without local fields or spin–orbit coupling. The free electrons' damping isn't calculated, but taken as 0.1 eV. The transitions between bands are smeared by 0.1 eV, and their lifetimes, which would smooth peaks and dips, are left out.", "A reflectance is a flat surface's at normal incidence, and the colour is that of its mirror reflection in daylight. They and ε are means over polarisations. The film is free-standing and has that mean ε, and the sunlight is AM1.5G. The sphere is far smaller than the wavelength, and a value for a range is a mean over photon energy. The dip is the lowest clear local minimum from 390 to 750 nm, and its place is only rough.", "The lowest plasmon is taken as the first energy at which ε₁ rises through zero with an ε₂ under 2, or under 5 if that zero is sharp. The strongest peak of energy loss can lie far higher. Over 8 eV ε₁ often grazes zero, so the plasmon can be many eV wide, and another zero could have counted. Its energy hasn't been tested against measurement."], "structure": {"cell": {"a": 24.574, "b": 4.315, "c": 4.597, "beta": 100.5}, "sites": [["Ba", "2a", 0, 0, 0], ["Ba", "4i", 0.3529, 0, 0.8571], ["Pd", "4i", 0.0993, 0, 0.5994], ["Pd", "4i", 0.2505, 0, 0.2851], ["P", "4i", 0.2005, 0, 0.7107], ["P", "4i", 0.4523, 0, 0.4539]], "relaxed_in": "r²SCAN", "starting_structure": "a calculated one from the Alexandria database"}, "values": {"unscreened_plasma_energy_of_free_electrons_eV": 3.09, "least_unscreened_plasma_energy_over_polarisations_eV": 2.57, "polarisation_of_plasmon_and_onset": "in the direction in which the crystal conducts best", "lowest_plasmon_eV": 12.31, "interband_onset_eV": null, "reflectance_percent": {"450 nm": 29, "550 nm": 33, "633 nm": 38, "650 nm": 38}, "permittivity_at_633_nm": {"ε1": 1.9, "ε2": 7.3}, "dip_in_reflectance": {"wavelength_nm": 500, "reflectance_percent": 27}, "interband_ε2": {"0.5 eV": 34, "0.75 eV": 25, "1 eV": 17, "1.25 eV": 15, "1.5 eV": 9.6, "2 eV": 7.2, "3 eV": 6.5, "5 eV": 6.8}, "colour_CIELAB": {"L*": 64, "a*": 5, "b*": 6, "C*": 8}, "sunlight_absorbed_by_an_opaque_piece_percent": 56, "daylight_through_a_10_nm_film_percent": 54, "width_of_hyperbolic_range_eV": 0.04, "absorption_of_a_small_sphere_in_water_um2_per_um3": {"400 to 700 nm": 20, "700 to 1350 nm": 10}, "mean_interband_ε2_from_800_to_2500_nm": 19}, "ground_state": {"method": "r²SCAN", "program": "dft", "energy_above_hull_meV_per_atom": 52, "magnetic_order": "none"}, "notes_on_the_results": {"notes": ["The free electrons' plasma energy is 3.09 eV (3.7 along b, 2.8 nearly perpendicular to the ab plane and 2.6 at 7° from a). The plasmon is given for light polarised in the direction in which the crystal conducts best. That polarisation's ε₁ first rises through zero at 1.75 eV, but with an ε₂ of 6.9 that is too damped to count as a plasmon. The lowest zero that is sharp, or has little loss, is the plasmon at 12.31 eV.", "Up to 8 eV, the mean ε₂ of the transitions between bands has a local peak of 8.0 at 3.8 eV. For light polarised in the direction in which the crystal conducts best, the ε₂ of the transitions between bands is already over 1 at 0.3 eV, the lowest energy that is looked at, so no onset is given. A clear window, in which it stays under 1 just above the plasmon, is looked for only where the plasmon lies under 5 eV.", "At 633 nm, by axis, ε is −3.4 + 7.0i perpendicular to the bc plane, 2.4 + 7.4i along b and 6.6 + 7.6i along c. Depending on the polarisation, the reflectance runs from 31 to 50%, a contrast of 18 points by the unrounded values.", "Between 0.5 and 5 eV, a small sphere of it in water absorbs with its most prominent peak at 2.27 eV, where its cross-section for each volume is 25 μm² per μm³ and ε is −1.6 + 4.6i for the polarisation that absorbs most. By 5 eV that cross-section has risen further, to 47. The sphere's plasmon needs ε₁ near −3.5 and a small ε₂.", "From 1.06 eV to 2.38 eV, ε₁ is negative for one polarisation and positive for another, and that is the widest of several such stretches. But to count as hyperbolic it has to be larger in size than ε₂ in both, and no such range is 0.05 eV wide. Within that stretch it comes nearest at 1.56 eV, where ε is −11 + 11i perpendicular to the bc plane and 6.1 + 4.9i along c.", "The remaining notes are on the crystal's structure and ground state.", "Another structure of this formula, one from OQMD in space group Pmmm, lies 24 meV per atom below the crystal."]}, "run_times": {"this_property": ["r²SCAN single point with independent-particle optics (11 atoms, 240 k-points, 166 bands, k·p interpolation between the k-points): 45 s on 16 vCPUs (AMD EPYC)."]}}